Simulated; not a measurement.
{"formula": "SrSnF6", "space_group": "R-3", "property": "refractive index and optical absorption", "method": {"name": "r²SCAN by independent particles, moved to HSE06's gap, without excitons, local fields, phonons or spin–orbit coupling", "program": "dft", "known_error": "In our tests on 54 crystals with direct gaps over 1.2 eV, it missed the refractive index measured below the gap by 3% on average, while Abbe numbers were about a quarter too high, and absorption near the edge was often only half the measured."}, "notes": ["The onsets rest on HSE06's gap, which is too narrow in such halides, and leave out excitons, which lower a real edge and so take back part of that error. In our tests on five, that gap lay from 1.5 eV under the measured edge of absorption to 0.3 above it.", "The remaining notes are on the crystal's structure and ground state.", "The gap of a halide in r²SCAN is typically 25 to 35% too narrow, by our tests."], "caution": "The crystal's structure or ground state is in some doubt; see the notes after the results.", "values": {"refractive_index_at_long_wavelengths": 1.5, "electronic_permittivity": 2.26, "refractive_index_at_589_nm": 1.51, "refractive_index_at_589_nm_by_polarisation": {"across c": 1.5, "along c": 1.53}, "birefringence_at_long_wavelengths": 0.03, "birefringence_at_589_nm": 0.031, "abbe_number": 92, "onset_of_direct_absorption_at_1_per_μm_eV": 7.69, "onset_above_band_gap_eV": 0.09, "onset_of_direct_absorption_at_10_per_μm_eV": 8.34, "direct_absorption_at_589_nm_per_μm": 0, "efficiency_of_an_ideal_solar_cell_0.5_μm_thick_by_direct_absorption_percent": 0.0}, "structure": {"cell": {"a": 7.15, "c": 7.142}, "sites": [["Sr", "3a", 0, 0, 0], ["Sn", "3b", 0, 0, 0.5], ["F", "18f", 0.0665, 0.2397, 0.674]], "relaxed_in": "r²SCAN", "starting_structure": "a calculated one from the Open Quantum Materials Database"}, "ground_state": {"method": "r²SCAN", "program": "dft", "energy_above_hull_meV_per_atom": 14, "magnetic_order": "none"}, "notes_on_the_results": {"notes": ["Every transition is moved up by 1.47 eV, which makes the least direct gap 7.66 eV, as in HSE06. The band gap in HSE06 is 7.61 eV, and without phonons nothing is absorbed between the two.", "The transition across r²SCAN's least direct gap, at Γ, is allowed: its Kane energy 2|p|²/m is 3.41 eV, as a mean over polarisations (5.1 across c and 0.00 along c). That is summed over the 3 transitions within about 0.03 eV of the lowest.", "Some polarisation reaches 1 per μm at 7.68 eV, and at 8.28 eV all of them do, a spread of 0.59 eV. By axis, it is first reached at 7.68 eV across c and 8.28 eV along c.", "Up to 15 eV, the mean ε₂, smoothed by 0.1 eV, has peaks of 1.2 at 9.6 eV and 2.8 at 13.0 eV.", "The remaining notes are on the crystal's structure and ground state.", "The crystal lies 14 meV per atom above another structure of this formula, one from our own calculations in space group P4_2/m."]}, "run_times": {"this_property": ["HSE06 single point with band energies (8 atoms, 54 k-points, bands at 4 k-points): 12 s on 16 vCPUs (Intel Xeon).", "r²SCAN single point with independent-particle optics (8 atoms, 160 k-points, 64 bands, k·p interpolation between the k-points): 17 s on 4 vCPUs (AMD EPYC).", "r²SCAN single point with independent-particle optics (8 atoms, 160 k-points, 1 k-point for the optics, 22 empty bands): 9 s on 4 vCPUs (Intel Xeon).", "Together these used 4.9 vCPU-minutes."]}}